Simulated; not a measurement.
{"formula": "Y3Ga8Al3", "space_group": "Immm", "property": "orbital make-up of the electronic states", "method": {"name": "r²SCAN, with Löwdin's projections of the states", "program": "our DFT code", "known_error": "In our tests on 61 crystals, our DFT code and VASP agreed within 0.05 eV on a centre and 1 point on a share nine times in ten, but another choice of orbitals often changes a share by 10 to 60% of itself, and typically moves a centre by 0.1 eV, or by 0.3 for an early metal's d and 0.7 for a metal's p."}, "notes": ["Our DFT code projects the states on free atoms' orbitals, made orthogonal by Löwdin's method, and our own script averages over energy, so counts and shares are approximate.", "A shell's centre is the mean energy of the middle 80% of its filled states, over all its element's atoms, and its marks are the means around their 10% and 90% points. Its count includes its share of the bonds, so a formally empty shell has one too.", "Energies are from the Fermi level, and states are counted down to −17 eV. A shell may have gaps between its marks, so its centre is a mean and needn't be a level. Weight in a distant band can pull a mark far out, and the centre too.", "Densities of states are of both spins, and are converged to about 5%, except beside narrow peaks and in dips. Those at the Fermi level are averaged over about 0.1 eV, so beside a steep edge they take in its tail.", "The rest of the states lies in shells that aren't named, such as most elements' outer s, or in no orbital, as between the atoms. Most metals' empty p shells aren't projected on, so their neighbours' counts and shares take in part of that weight.", "The d shell of Y is wide enough to take in part of the neighbours' states, so its weight in the filled states and at the Fermi level can be too high."], "structure": {"cell": {"a": 4.17, "b": 9.7, "c": 12.932}, "sites": [["Y", "2a", 0, 0, 0], ["Y", "4i", 0, 0, 0.3164], ["Ga", "8l", 0, 0.2777, 0.1369], ["Ga", "8l", 0, 0.371, 0.3339], ["Al", "2d", 0.5, 0, 0.5], ["Al", "4h", 0, 0.2159, 0.5]], "relaxed_in": "r²SCAN", "starting_structure": "a calculated one from the Alexandria database"}, "values": {"filled_shells": {"Y 4d": {"electrons_per_atom": 2.2, "centre_eV": -2.76, "lower_mark_eV": -7.5, "upper_mark_eV": -0.5}, "Ga 4s": {"electrons_per_atom": 1.0, "centre_eV": -7.22, "lower_mark_eV": -10.6, "upper_mark_eV": -2.3}, "Ga 4p": {"electrons_per_atom": 2.2, "centre_eV": -4.02, "lower_mark_eV": -8.7, "upper_mark_eV": -1.1}, "Al 3p": {"electrons_per_atom": 2.0, "centre_eV": -4.38, "lower_mark_eV": -9.2, "upper_mark_eV": -1.2}}, "states_at_the_fermi_level_per_eV_per_atom": 0.25, "mean_states_per_eV_per_atom_in_ranges_from_the_fermi_level": {"−1.5 to 0 eV": 0.31, "−0.3 to 0 eV": 0.26, "0 to 0.3 eV": 0.29, "0 to 1.5 eV": 0.47}, "shares_at_the_fermi_level_percent": {"Ga 4p": 32, "Y 4d": 30, "Ga 4s": 15, "Al 3p": 11, "the rest": 13}, "states_at_the_fermi_level_per_eV_per_atom_of_its_element": {"Y 4d": 0.34, "Ga 4s": 0.065, "Ga 4p": 0.14, "Al 3p": 0.13}}, "ground_state": {"method": "r²SCAN", "program": "our DFT code", "energy_above_hull_meV_per_atom": 29, "magnetic_order": "none"}, "notes_on_the_results": {"notes": ["Within 1.5 eV of the Fermi level the density of states, per eV and atom and averaged over about 0.1 eV, is highest (0.56) at the upper end of that range. Within 1.5 eV of the Fermi level it is lowest (0.25) at the Fermi level."]}, "run_times": {"this_property": ["Our DFT code, r²SCAN single point with density of states (14 atoms, 9×9×9 k-mesh, 17×17×17 k-mesh for the density of states): 1.8 min on 16 vCPUs (AMD EPYC)."]}}